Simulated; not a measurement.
{"formula": "Rb2InP2S7", "space_group": "C2/m", "property": "band gap", "method": {"name": "HSE06, without phonons or spin–orbit coupling, but for the values that name the coupling", "program": "dft", "known_error": "In our tests on 150 semiconductors to which it gave 1 to 4 eV, HSE06 missed the measured gap by 0.3 eV on average, and was up to about 1 eV too narrow in ionic ones."}, "structure": {"cell": {"a": 14.631, "b": 10.745, "c": 8.699, "beta": 110.15}, "sites": [["Rb", "8j", 0.1711, 0.213, 0.6605], ["In", "4g", 0, 0.3107, 0], ["P", "4i", 0.0587, 0, 0.9413], ["P", "4i", 0.3914, 0, 0.6825], ["S", "4i", 0.0008, 0, 0.6995], ["S", "4i", 0.2738, 0, 0.4804], ["S", "4i", 0.3614, 0, 0.9026], ["S", "8j", 0.0283, 0.3403, 0.3034], ["S", "8j", 0.1408, 0.1544, 0.0381]], "relaxed_in": "r²SCAN+rVV10", "starting_structure": "a guess, made by putting other elements into another crystal's structure, and relaxing or resizing it with learned potentials"}, "values": {"band_gap_eV": 2.96, "gap_type": "direct", "valence_top_at": "Γ", "conduction_bottom_at": "Γ", "least_direct_gap_eV": 2.96, "band_gap_with_spin_orbit_eV": 2.96}, "measured": ["Measured on Rb2InP2S7 (alpha, monoclinic P2_1/n, P21/c): band gap 3.23 eV (powder, 300 K, UV-vis diffuse reflectance)."], "ground_state": {"method": "r²SCAN+rVV10", "program": "dft", "energy_above_hull_meV_per_atom": 0, "band_gap_eV": 2.27, "magnetic_order": "none"}, "notes_on_the_results": {"notes": ["Spin–orbit coupling doesn't change the gap in r²SCAN on this structure, and so is taken not to change HSE06's."]}, "run_times": {"this_property": ["HSE06 single point with band energies (24 atoms, 18 k-points, bands at 7 k-points): 32 s on 32 vCPUs (Intel Xeon).", "r²SCAN single point (24 atoms, 18 k-points): 20 s on 4 vCPUs (Intel Xeon).", "r²SCAN single point (24 atoms, 75 k-points): 46 s on 16 vCPUs (Intel Xeon).", "r²SCAN single point with band energies, 4 runs (24 atoms, 18 k-points): from 13 s (bands at 17 k-points) to 27 s (bands at 68 k-points) on 16 vCPUs (Intel Xeon), summing to 70 s.", "r²SCAN+SOC single point with band energies (24 atoms, 18 k-points, with a search for the band edges over many further k-points): 14 s on 16 vCPUs (AMD EPYC).", "Together these used 53 vCPU-minutes.", "Of these, the runs added for a study of the band edges with spin–orbit coupling (methods run: r²SCAN, r²SCAN+SOC) used 36 vCPU-minutes.", "A calculation may also rest on runs that weren't added for it."]}}